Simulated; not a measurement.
{"formula": "RbIF6", "space_group": "R-3", "property": "relaxed structure and formation energy", "method": {"name": "r²SCAN", "program": "our DFT code", "known_error": "On oxides and halides in our tests, it missed measured formation enthalpies by 0.07 eV per atom and volumes by 1% on average. Its competing phases and elements may have used any of our builds. Put on one zero, their energies agreed within 0.13 meV per atom in nine of ten, but about one magnetic run in fifty ended in another state."}, "notes": ["The values with spin–orbit coupling rest on a further run, with no atom moved. All the others leave it out. In our tests on six compounds, our DFT code and VASP differed by 0.01 eV per atom on average in the coupling's effect on the formation energy.", "The hull is built from a list of measured and predicted phases of these elements, in the same method. Most of those were relaxed by a learned potential and then loosely by DFT, which in a few left the potential's cell as it was.", "The formation energy is relative to bcc Rb, solid I₂ and F₂ molecules.", "Our list of phases has no other structure of this formula, so none was compared.", "The gap of a halide in r²SCAN is typically 25 to 35% too narrow, by our tests.", "With spin–orbit coupling a gap in r²SCAN is usually too narrow, so it needn't be nearer the real one than the gap without."], "values": {"formation_energy_eV_per_atom": -2.029, "energy_above_hull_meV_per_atom": 9, "cohesive_energy_eV_per_atom": 2.94, "band_gap_eV": 4.32, "gap_is_direct": false, "least_direct_gap_eV": 4.37, "density_g_per_cm3": 4.02, "volume_Å3_per_atom": 16.86, "magnetic_order": "none", "formation_energy_with_spin_orbit_eV_per_atom": -2.017, "band_gap_with_spin_orbit_eV": 3.93, "least_direct_gap_with_spin_orbit_eV": 3.97, "dimensions_of_bonding": 3, "is_polar": false, "nearest_neighbours_Å": {"I–F": 2.0, "Rb–F": 2.97}, "neighbours": {"Rb": "12 F (6 at 2.97 and 6 at 3.14 Å) [RbF₁₂ cuboctahedron]", "I": "6 F at 2.00 Å [IF₆ octahedron]", "F": "1 I at 2.00 Å and 2 Rb at 2.97 and 3.14 Å"}, "lowest_mixture_of_other_formulas": [{"formula": "Rb2IF7", "space_group": "P-1", "share_of_atoms": 0.625, "formation_energy_eV_per_atom": -2.25, "structure_is_by_analogy": true}, {"formula": "IF5", "space_group": "C2/c", "share_of_atoms": 0.375, "formation_energy_eV_per_atom": -1.686, "structure_is_from": "the Materials Project"}], "energy_above_that_mixture_meV_per_atom": 9}, "structure": {"cell": {"a": 7.73, "c": 7.822}, "sites": [["Rb", "3a", 0, 0, 0], ["I", "3b", 0, 0, 0.5], ["F", "18f", 0.0567, 0.2288, 0.6538]], "relaxed_in": "r²SCAN", "before_relaxation": {"source": "a calculated one, made by putting other elements into a structure from the Materials Project or the Crystallography Open Database and relaxing it with the learned potential PET-OMat", "space_group": "R-3", "cell": {"a": 8.023, "c": 8.187}, "sites": [["Rb", "3a", 0, 0, 0], ["I", "3b", 0, 0, 0.5], ["F", "18f", 0.0725, 0.2273, 0.6472]]}}, "notes_on_the_results": {"notes": ["DFT reaches this structure both by itself and after a learned potential has taken the relaxation's first steps. No distortion of lower symmetry was looked for, except any that an order of spins or orbitals brings, so the crystal may be unstable against one.", "The relaxed crystal is itself among the listed phases, one from Alexandria.", "No moments survive from a start with parallel spins.", "The band gap is indirect, from a point near k = (0, 0, 0.9) to the zone-boundary point k = (0.5, 0, 0.5). The least direct gap lies at the zone-boundary point k = (0.5, 0, 0.5). Here k is in the reciprocal axes of the conventional cell."]}, "run_times": {"relaxation_and_ground_state": ["The learned potential PET-MAD, first guess at the structure, which DFT may not use (8 atoms): 11 s on 4 vCPUs (Intel Xeon).", "Our DFT code, r²SCAN single point, 4 runs (8 atoms): from 4 s (54 k-points) to 8 s (81 k-points, spin-polarised) on 4 vCPUs (Intel Xeon), summing to 27 s.", "Our DFT code, r²SCAN relaxation, 2 runs (8 atoms, 6 steps): 12 s (54 k-points) and 13 s (81 k-points) on 4 vCPUs (Intel Xeon).", "Our DFT code, r²SCAN single point with band energies, 3 runs (8 atoms, 81 k-points): from 5 s (bands at 14 k-points) to 9 s (bands at 80 k-points) on 4 vCPUs (Intel Xeon), summing to 19 s.", "Our DFT code, r²SCAN+SOC single point with band energies (8 atoms, 54 k-points, bands at 11 k-points): 11 s on 4 vCPUs (Intel Xeon).", "Our DFT code, r²SCAN+SOC single point with band energies (8 atoms, 54 k-points, with a search for the band edges over many further k-points): 7 s on 16 vCPUs (AMD EPYC).", "Together these used 8.1 vCPU-minutes."]}}